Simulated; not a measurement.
{"formula": "Y2O2Se", "space_group": "P6_3/mmc", "property": "dielectric response", "method": {"name": "r²SCAN perturbation theory, at 0 K", "program": "dft", "known_error": "In our tests against measurements, in r²SCAN, electronic permittivities of main-group and closed-shell compounds were typically 4% too high (65 crystals), and static ones under 20 were 4% off (85, mostly measured at room temperature)."}, "notes": ["The indices and the reflectance, at normal incidence, hold well below the gap and above the vibrations, and the polarisability is by Clausius and Mossotti's relation. A single permittivity is a mean over directions, and the single index and the reflectance follow from the mean electronic permittivity. The principal indices are listed lowest first, and the birefringence is their spread.", "Tensors have x along a and y in the plane of a and b, and a Born tensor is that of the atom at its site's listed position, with a row for each direction of the field.", "The listed frequencies are harmonic, at Γ and transverse, with each degenerate set given once. Stability away from Γ wasn't calculated.", "The remaining notes are on the crystal's structure and ground state.", "The gap in r²SCAN is typically 20 to 30% too narrow, by our tests."], "values": {"static_permittivity": 13.2, "electronic_permittivity": 5.08, "ionic_permittivity": 8.12, "refractive_index": 2.25, "principal_refractive_indices": [2.254, 2.254, 2.255], "birefringence": 0.001, "reflectance_below_the_gap": 0.149, "electronic_polarisability_Å3_per_formula_unit": 11.9, "static_permittivity_tensor": [[12.6, 0, 0], [0, 12.6, 0], [0, 0, 14.5]], "electronic_permittivity_tensor": [[5.08, 0, 0], [0, 5.08, 0], [0, 0, 5.08]], "born_charges_e": [{"site": "Y", "mean": 3.75, "tensor": [[3.61, 0, 0], [0, 3.61, 0], [0, 0, 4.05]]}, {"site": "O", "mean": -2.71, "tensor": [[-2.62, 0, 0], [0, -2.62, 0], [0, 0, -2.9]]}, {"site": "Se", "mean": -2.09, "tensor": [[-1.98, 0, 0], [0, -1.98, 0], [0, 0, -2.29]]}], "infrared_active_frequencies_cm-1": [146, 186, 360, 416], "permittivity_that_each_adds": [1.8, 1.88, 3.19, 1.25], "other_optical_frequencies_cm-1": [75, 94, 137, 139, 150, 161, 257, 276, 362, 418, 420, 461, 462, 568], "highest_polar_longitudinal_frequency_cm-1": 566}, "structure": {"cell": {"a": 3.826, "c": 13.682}, "sites": [["Y", "4f", "1/3", "2/3", 0.1039], ["O", "4f", "1/3", "2/3", 0.5629], ["Se", "2b", 0, 0, 0.25]], "relaxed_in": "r²SCAN", "starting_structure": "a calculated one from the Alexandria database"}, "ground_state": {"method": "r²SCAN", "program": "dft", "energy_above_hull_meV_per_atom": 0, "magnetic_order": "none"}, "notes_on_the_results": {"notes": ["Of the 8.12 that the ions add to the mean permittivity, 3.19 comes from the vibration at 360 cm⁻¹ (kinetic energy 87% O and 13% Y), 1.88 from that at 186 cm⁻¹ (68% Se and 32% Y) and 1.80 from that at 146 cm⁻¹ (72% Se and 25% Y). The polar vibrations' mean frequency, weighted by what each adds and taken over inverse squares, is 219 cm⁻¹.", "The lowest optical vibration's kinetic energy is 87% Y and 13% O, and the highest one's 83% O and 17% Y.", "The structure's symmetry forbids piezoelectricity."]}, "run_times": {"this_property": ["r²SCAN DFPT Γ-point phonons, permittivity and Born charges with their ground state (10 atoms, 98 k-points, further k-points of its own for the field's response): 32 s on 16 vCPUs (Intel Xeon)."]}}